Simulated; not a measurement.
{"formula": "SrCa2Ti2O7", "space_group": "I4/mmm", "property": "refractive index and optical absorption", "method": {"name": "r²SCAN by independent particles, moved to HSE06's gap, without excitons, local fields, phonons or spin–orbit coupling", "program": "dft", "known_error": "In our tests on 54 crystals with direct gaps over 1.2 eV, it missed the refractive index measured below the gap by 3% on average, while Abbe numbers were about a quarter too high, and absorption near the edge was often only half the measured."}, "notes": ["The onsets share the error of HSE06's gap. In our tests on 25 oxides of early transition metals to which it gave 2 to 4 eV, HSE06 missed the measured gap, mostly an edge of absorption, by 0.4 eV on average, and was usually too wide.", "The remaining notes are on the crystal's structure and ground state.", "The gap in r²SCAN is typically 20 to 30% too narrow, by our tests."], "caution": "Some of these results are doubtful; see the notes after them.", "values": {"refractive_index_at_long_wavelengths": 2.12, "electronic_permittivity": 4.49, "refractive_index_at_589_nm": 2.19, "refractive_index_at_589_nm_by_polarisation": {"across c": 2.17, "along c": 2.22}, "birefringence_at_long_wavelengths": 0.04, "birefringence_at_589_nm": 0.045, "abbe_number": 22, "onset_of_direct_absorption_at_1_per_μm_eV": 4.24, "onset_above_band_gap_eV": 0.89, "onset_of_direct_absorption_at_10_per_μm_eV": 4.5, "direct_absorption_at_589_nm_per_μm": 0, "efficiency_of_an_ideal_solar_cell_0.5_μm_thick_by_direct_absorption_percent": 0.1}, "structure": {"cell": {"a": 3.869, "c": 19.597}, "sites": [["Sr", "2a", 0, 0, 0], ["Ca", "4e", 0, 0, 0.1854], ["Ti", "4e", 0, 0, 0.3975], ["O", "2b", 0, 0, 0.5], ["O", "4e", 0, 0, 0.2998], ["O", "8g", 0, 0.5, 0.1013]], "relaxed_in": "r²SCAN", "starting_structure": "a calculated one, made by putting other elements into a structure from the Materials Project or the Crystallography Open Database and relaxing it with the learned potential PET-OMat"}, "ground_state": {"method": "r²SCAN", "program": "dft", "energy_above_hull_meV_per_atom": 21, "magnetic_order": "none"}, "notes_on_the_results": {"notes": ["Every transition is moved up by 1.11 eV, which makes the least direct gap 3.77 eV, as in HSE06. The band gap in HSE06 is 3.35 eV, and without phonons nothing is absorbed between the two.", "The transition across r²SCAN's least direct gap, at Γ, is weak: its Kane energy 2|p|²/m is 0.17 eV, as a mean over polarisations (0.26 across c and 0.00 along c). That is summed over the 3 transitions within about 0.03 eV of the lowest. The first transition at that point whose mean Kane energy is 1 eV or more lies 0.51 eV higher.", "Direct absorption that is under 1 per μm, but can still matter in a thick piece, begins at the least direct gap of 3.77 eV.", "Some polarisation reaches 1 per μm at 3.87 eV, but from 4.04 to 4.20 eV none does, and only at 4.35 eV do they all. By axis, it is first reached at 3.87 eV across c and 4.35 eV along c. In between, the strongest absorption falls back to 0.88 per μm, at 4.16 eV.", "Up to 11 eV, the mean ε₂, smoothed, has peaks of 4.9 at 5.1 eV, 5.9 at 5.7 eV, 4.4 at 7.2 eV and 5.7 at 9.2 eV.", "A weaker band lies below the main absorption, and the onset at 1 per μm may be either's."]}, "run_times": {"this_property": ["HSE06 single point with band energies (12 atoms, 72 k-points, bands at 1 k-point): 18 s on 16 vCPUs (AMD EPYC).", "r²SCAN single point with independent-particle optics, 2 runs (12 atoms, 100 k-points): 10 s (1 k-point for the optics, 44 empty bands) and 2.4 min (59 empty bands) on 4 vCPUs (AMD EPYC).", "Together these used 15 vCPU-minutes."]}}